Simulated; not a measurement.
{"formula": "Ba2Zn4Ga", "space_group": "P2_1/m", "property": "orbital make-up of the electronic states", "method": {"name": "r²SCAN, with Löwdin's projections of the states", "program": "our DFT code", "known_error": "In our tests on 61 crystals, our DFT code and VASP agreed within 0.05 eV on a centre and 1 point on a share nine times in ten, but another choice of orbitals often changes a share by 10 to 60% of itself, and typically moves a centre by 0.1 eV, or by 0.3 for an early metal's d and 0.7 for a metal's p."}, "notes": ["Our DFT code projects the states on free atoms' orbitals, made orthogonal by Löwdin's method, and our own script averages over energy, so counts and shares are approximate.", "A shell's centre is the mean energy of the middle 80% of its filled states, over all its element's atoms, and its marks are the means around their 10% and 90% points. Its count includes its share of the bonds, so a formally empty shell has one too.", "In our tests against measurement (in arXiv:1505.05245 and arXiv:2007.11150), r²SCAN put the d states of Zn and Cd 1.6 to 3.2 eV too high.", "Energies are from the Fermi level, and states are counted down to −17 eV. A shell may have gaps between its marks, so its centre is a mean and needn't be a level. Weight in a distant band can pull a mark far out, and the centre too.", "Densities of states are of both spins, and are converged to about 5%, except beside narrow peaks and in dips. Those at the Fermi level are averaged over about 0.1 eV, so beside a steep edge they take in its tail.", "The rest of the states lies in shells that aren't named, such as most elements' outer s, or in no orbital, as between the atoms. Most metals' empty p shells aren't projected on, so their neighbours' counts and shares take in part of that weight.", "The empty d shell of Ba is projected on for the shares, and not for the counts.", "The d shell of Ba is wide enough to take in part of the neighbours' states, so its weight at the Fermi level can be too high.", "These states are calculated without spin–orbit coupling, which would split Ba 5p."], "caution": "The crystal's structure or ground state is in some doubt; see the notes after the results.", "values": {"filled_shells": {"Ba 5p": {"electrons_per_atom": 6.0, "centre_eV": -14.02, "lower_mark_eV": -14.4, "upper_mark_eV": -13.8}, "Zn 3d": {"electrons_per_atom": 10.0, "centre_eV": -7.41, "lower_mark_eV": -7.9, "upper_mark_eV": -6.9}, "Ga 4s": {"electrons_per_atom": 1.7, "centre_eV": -5.94, "lower_mark_eV": -8.1, "upper_mark_eV": -2.5}, "Ga 4p": {"electrons_per_atom": 3.5, "centre_eV": -1.74, "lower_mark_eV": -5.5, "upper_mark_eV": -0.4}}, "states_at_the_fermi_level_per_eV_per_atom": 0.6, "mean_states_per_eV_per_atom_in_ranges_from_the_fermi_level": {"−1.5 to 0 eV": 0.51, "−0.3 to 0 eV": 0.6, "0 to 0.3 eV": 0.55, "0 to 1.5 eV": 0.49}, "shares_at_the_fermi_level_percent": {"Ba 5d": 49, "Ga 4p": 15, "Ga 4s": 1, "Zn 3d": 1, "the rest": 33}, "states_at_the_fermi_level_per_eV_per_atom_of_its_element": {"Ba 5d": 1.03, "Zn 3d": 0.009, "Ga 4s": 0.063, "Ga 4p": 0.64}}, "structure": {"cell": {"a": 6.731, "b": 6.288, "c": 8.535, "beta": 97.81}, "sites": [["Ba", "2e", 0.0971, 0.25, 0.4093], ["Ba", "2e", 0.7887, 0.25, 0.9713], ["Zn", "2e", 0.3504, 0.25, 0.0944], ["Zn", "2e", 0.6298, 0.25, 0.572], ["Zn", "4f", 0.4303, 0.5421, 0.6914], ["Ga", "2e", 0.227, 0.25, 0.8021]], "relaxed_in": "r²SCAN", "starting_structure": "a calculated one from the Alexandria database"}, "ground_state": {"method": "r²SCAN", "program": "our DFT code", "energy_above_hull_meV_per_atom": 62, "magnetic_order": "none"}, "notes_on_the_results": {"notes": ["Within 1.5 eV of the Fermi level the density of states, per eV and atom and averaged over about 0.1 eV, is highest (0.64) at −0.05 eV. Within 1.5 eV of the Fermi level it is lowest (0.39) at −0.70 eV.", "The remaining notes are on the crystal's structure and ground state.", "The crystal's relaxation moved far from the starting structure."]}, "run_times": {"this_property": ["Our DFT code, r²SCAN single point with density of states, 2 runs (14 atoms, 180 k-points, 880-point k-mesh for the density of states): 59 s to 2.1 min each on 16 vCPUs.", "Of these, the runs added for the analysis of the shells (methods run: r²SCAN) used 34 vCPU-minutes.", "Of these, the runs added for the analysis of the Fermi level (methods run: r²SCAN) used 16 vCPU-minutes.", "A calculation may also rest on runs that weren't added for it."]}}